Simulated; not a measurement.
{"formula": "Pd5Cu7", "space_group": "C2/m", "property": "electric field gradients and quadrupole couplings", "method": {"name": "r²SCAN", "program": "our DFT code", "known_error": "In our tests on 74 crystals, 83 quadrupole couplings of various elements lay typically 10% from the measured ones, and within 25% four times in five, though small ones can be far off."}, "notes": ["The gradients are for atoms at rest. Vzz is the tensor's principal value of largest size. A coupling is the size of eQVzz/h, for the isotope's tabulated quadrupole moment Q (Stone, IAEA, INDC(NDS)-0833, 2021). A site's number counts its element's sites in the structure's order."], "caution": "Some of these results are doubtful; see the notes after them.", "values": {"sites": {"Pd1": {"Vzz_1e21_V_per_m2": -3.24, "asymmetry": 0.31, "isotope": "105Pd", "quadrupole_coupling_size_MHz": 51.8, "highest_NQR_line_MHz": 15.3}, "Pd2": {"Vzz_1e21_V_per_m2": null}, "Pd3": {"Vzz_1e21_V_per_m2": 2.04, "asymmetry": 0.81, "isotope": "105Pd", "quadrupole_coupling_size_MHz": 32.6, "highest_NQR_line_MHz": 8.9}, "Cu1": {"Vzz_1e21_V_per_m2": -1.98, "asymmetry": 0.33, "Vzz_axis": "at 33° to its shortest bond (to Pd)", "isotope": "63Cu", "quadrupole_coupling_size_MHz": 10.5, "highest_NQR_line_MHz": 5.36}, "Cu2": {"Vzz_1e21_V_per_m2": -1.38, "asymmetry": 0.83, "Vzz_axis": "at 24° to its shortest bond (to Pd)", "isotope": "63Cu", "quadrupole_coupling_size_MHz": 7.33, "highest_NQR_line_MHz": 4.07}, "Cu3": {"Vzz_1e21_V_per_m2": 0.94, "asymmetry": 0.59, "Vzz_axis": "along b (towards a neighbouring Cu)", "isotope": "63Cu", "quadrupole_coupling_size_MHz": 4.97, "highest_NQR_line_MHz": 2.63}, "Cu4": {"Vzz_1e21_V_per_m2": -0.83, "asymmetry": 0.68, "Vzz_axis": "at 88° to its shortest bond (to Cu)", "isotope": "63Cu", "quadrupole_coupling_size_MHz": 4.43, "highest_NQR_line_MHz": 2.38}}}, "structure": {"cell": {"a": 13.414, "b": 2.71, "c": 9.781, "beta": 118.34}, "sites": [["Pd", "2a", 0, 0, 0], ["Pd", "4i", 0.16, 0, 0.4923], ["Pd", "4i", 0.298, 0, 0.2416], ["Cu", "2d", 0, 0.5, 0.5], ["Cu", "4i", 0.033, 0, 0.7532], ["Cu", "4i", 0.3343, 0, 0.0051], ["Cu", "4i", 0.3688, 0, 0.7519]], "relaxed_in": "r²SCAN", "starting_structure": "a calculated one from the Alexandria database"}, "ground_state": {"method": "r²SCAN", "program": "our DFT code", "energy_above_hull_meV_per_atom": 33, "magnetic_order": "none"}, "notes_on_the_results": {"notes": ["In 10²¹ V/m², Vzz comes out as +0.97 (asymmetry 0.32) at Pd2. That isn't given as a value, since it changes much with the k-points.", "At Cu3, a coarser mesh of k-points changes the gradient by 6%.", "At Cu4, a coarser mesh of k-points changes the gradient by 8%.", "By Löwdin's projections, Cu1's d orbitals hold 9.78 electrons, and dxy + dx²−y² − (dxz + dyz)/2 − dz² is +0.02, with z along the axis of Vzz; Cu2's d orbitals hold 9.81 electrons, and dxy + dx²−y² − (dxz + dyz)/2 − dz² is +0.01, with z along the axis of Vzz; Cu3's d orbitals hold 9.79 electrons, and dxy + dx²−y² − (dxz + dyz)/2 − dz² is 0.00, with z along the axis of Vzz. These counts move charge from anions to cations, so they compare only between sites with like neighbours, and to about 0.03 electron. A positive imbalance makes Vzz more positive, but uneven p orbitals, which aren't counted, often outweigh it.", "The gradient at Pd1 and Pd3 is what is left of large parts that cancel. In our repeats of gradients over 0.3 × 10²¹ V/m² that passed our other checks, our DFT code's and VASP's sizes differed by over a quarter at 3 of 36 sites of Pd and 12 of 55 of Pt.", "At Pd1 and Pd3, a coarser mesh of k-points may change the gradient by up to a quarter, or by 0.04 × 10²¹ V/m² where it is small.", "Where the asymmetry is near 1, Vzz's sign and axis say little.", "The remaining notes are on the crystal's structure and ground state.", "Another structure of this formula, one from Alexandria in space group C2/m too but with its atoms arranged differently, lies 12 meV per atom below the crystal."]}, "run_times": {"this_property": ["Our DFT code, r²SCAN single point with electric field gradients, 2 runs (12 atoms): 22 s (576 k-points) and 66 s (1,200 k-points) on 16 vCPUs (Intel Xeon).", "Our DFT code, r²SCAN single point (12 atoms, 576 k-points): 15 s on 16 vCPUs (AMD EPYC).", "Together these used 27 vCPU-minutes."]}}